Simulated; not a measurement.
{"formula": "LaVI5O16", "space_group": "P2_1/c", "property": "a calculation that gave no result", "of": "relaxed structure and ground state", "method": {"name": "AM05", "program": "VASP 6.6.1", "in_general": "The crystal is relaxed with density functional theory in VASP, a plane-wave PAW code, using AM05, a GGA functional, with spin. DFT starts from a learned potential's guess (PET-MAD or PET-OMat) where that lies near the starting structure, and from the starting structure too where the guess goes far. A few collinear magnetic orders are tried wherever a moment survives, and the relaxation keeps the starting symmetry unless such an order lowers it. All this is at 0 K, for perfectly ordered crystals, without zero-point energy, spin–orbit coupling, a Hubbard U or long-range dispersion forces. VASP gives the energies, forces and stresses, and our own optimiser moves the atoms and the cell, with the stress corrected for the finite cutoff."}, "notes": ["Its times may leave out other runs that it had begun."], "structure": {"relaxed_in": null, "starting_structure": "a measured one from the Crystallography Open Database", "before_relaxation": {"space_group": "P2_1/c", "cell": {"a": 7.562, "b": 18.102, "c": 12.624, "beta": 124.26}, "sites": [["La", "4e", 0.0119, 0.2338, 0.2602], ["V", "4e", 0.4961, 0.5013, 0.7682], ["I", "4e", 0.0297, 0.5051, 0.2408], ["I", "4e", 0.1288, 0.6293, 0.5518], ["I", "4e", 0.3129, 0.3264, 0.1024], ["I", "4e", 0.3457, 0.6629, 0.0658], ["I", "4e", 0.4579, 0.1247, 0.0631], ["O", "4e", 0.0091, 0.0928, 0.2105], ["O", "4e", 0.0487, 0.1763, 0.4525], ["O", "4e", 0.0943, 0.0515, 0.8741], ["O", "4e", 0.1725, 0.6612, 0.8931], ["O", "4e", 0.2021, 0.6964, 0.4763], ["O", "4e", 0.2177, 0.6822, 0.6935], ["O", "4e", 0.25, 0.1943, 0.9741], ["O", "4e", 0.267, 0.2214, 0.7094], ["O", "4e", 0.2819, 0.0786, 0.6346], ["O", "4e", 0.3116, 0.5223, 0.3], ["O", "4e", 0.318, 0.5646, 0.0859], ["O", "4e", 0.3306, 0.5186, 0.8061], ["O", "4e", 0.3479, 0.0881, 0.1507], ["O", "4e", 0.3518, 0.6863, 0.3128], ["O", "4e", 0.359, 0.57, 0.6107], ["O", "4e", 0.3959, 0.1667, 0.412]]}}, "notes_on_the_results": {"notes": ["It was stopped before it finished."]}, "run_times": {"this_calculation": ["The learned potential PET-OMat, first guess at the structure, which DFT may not use (92 atoms): 17 s on 4 vCPUs (Intel Xeon).", "VASP, AM05 single point, 2 runs (92 atoms, 4 k-points, spin-polarised, light settings): 3.4 to 5.6 h each on 32 vCPUs (AMD EPYC).", "The learned potential PET-OMat, finite-difference Hessian to precondition DFT's relaxation, 2 runs (92 atoms): 36 to 56 s each on 4 vCPUs.", "VASP, AM05 relaxation, unfinished, 2 runs (92 atoms, spin-polarised): 5.0 h (8 k-points) and 10 h (4 k-points) on 32 vCPUs.", "Together these used 768 vCPU-hours."]}}